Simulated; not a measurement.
{"material": "amorphous ErYO₃ on GaN", "family": "amorphous insulators on GaN and silicon carbide", "design": {"channel": "GaN", "host": "Y", "guest": "Er", "share": 0.5, "nitrogen": 0}, "what": "one cell of amorphous ErYO₃", "formula": "Er20Y20O60", "method": "Quenched from the melt with the learned potential PET-MAD, which also gave the vibrations, and relaxed with its cell in r²SCAN (our DFT code). The gap with vibrations is from one snapshot, so its difference from the gap at rest is noisy. A gap is at Γ. It passes over one filled level for every 20 anions, and up to as many empty ones that are spread over fewer than ten atoms. The optical permittivity is from r²SCAN in VASP.", "check_against_measurements": {"summary": "Barriers for holes were compared with 18 photoemission values from three groups, mostly of simple oxides on GaN. A change of insulator within one group's values was 0.63 eV off, against 1.03 eV for predicting no change, but among the metal oxides alone it was hardly better than predicting no change. Barriers for electrons failed the same check (1.6 eV off, no better than no change), and oxynitrides, the interface's own dipole and the other properties are unchecked.", "properties": {"barrier for holes": {"bar": "missed, with an error in a change of 0.63 eV, where 0.5 was allowed and predicting no change gives 1.03", "least_change_taken_as_resolved": "0.65 eV"}}, "failed": {"barrier for electrons": "an error in a change of 1.63 eV, against a bar of 0.50 and 1.60 for predicting no change"}}, "known_limit": "Against 12 measured cases on GaN and SiC, ten of this method's conduction edges were within about 0.8 eV, as often high as low. MgO's was about 3 eV too low, and that of an oxide of Al and Ti 1.5 eV too high. So a change in the barrier for electrons between insulators was no better than predicting none. Where our DFT code holds a lanthanide's 4f shell in the core, it uses pslibrary's PAW files with an added f projector. That projector was set by agreement with VASP, so a repeat in VASP isn't wholly independent.", "caveats": ["The learned potential treated Er as Y. DFT has Er with its 4f shell in the core, so the edges leave out any 4f levels.", "By our own rule, a cell is partly crystallised if its cations' strongest Bragg peak is over half a perfect crystal's. Glassy ones have 0.15 to 0.4 of it, and some lie between.", "The hybrid's gaps of these glasses can miss those of real films by about 2 eV either way. Silica's is 9.9 eV against a measured 8.9 (Afanas'ev and Stesmans, 2000), and MgO's barriers on GaN are 2.3 eV for holes and 0.1 for electrons, against a measured 1.2 and 2.8 (Supardan and colleagues, 2019)."], "quench_ps": 13.8, "partly_crystallised": true, "density_g_cm3": 6.725, "optical_permittivity_zz": 3.741, "gap_ev": {"r2scan": 3.783, "hse06": 4.756, "dielectric_dependent_pbe0": 5.641, "dielectric_dependent_pbe0_with_vibrations": 5.514}, "cations": {"Er": {"anions_around": 5.7, "median_bond_angstrom": 2.23}, "Y": {"anions_around": 6.15, "median_bond_angstrom": 2.286}}, "largest_force_left_ev_angstrom": 0.022, "structure_from_learned_potential": {"lattice_angstrom": [[11.545, 0.0, 0.0], [0.0, 11.545, 0.0], [0.0, 0.0, 11.545]], "sites_fractional": [["Er", 0.9401, 0.5934, 0.4212], ["Er", 0.8304, 0.0145, 0.1587], ["Er", 0.1269, 0.0116, 0.8506], ["Y", 0.9261, 0.2421, 0.9398], ["Y", 0.7572, 0.6797, 0.7495], ["O", 0.1699, 0.828, 0.9582], ["O", 0.8553, 0.7254, 0.5626], ["Er", 0.5821, 0.8042, 0.9717], ["O", 0.5701, 0.5357, 0.4069], ["O", 0.0969, 0.6444, 0.523], ["O", 0.0417, 0.3411, 0.0565], ["O", 0.941, 0.9074, 0.2777], ["O", 0.9415, 0.153, 0.2496], ["Er", 0.5527, 0.9387, 0.2584], ["O", 0.1083, 0.6816, 0.2613], ["O", 0.4424, 0.6851, 0.8854], ["O", 0.7391, 0.2227, 0.5679], ["O", 0.6152, 0.6075, 0.6431], ["Y", 0.885, 0.107, 0.6293], ["O", 0.6546, 0.7981, 0.1563], ["Y", 0.8309, 0.9356, 0.881], ["O", 0.7633, 0.4708, 0.7792], ["Er", 0.6905, 0.4663, 0.9689], ["O", 0.1166, 0.1942, 0.8803], ["Y", 0.2079, 0.3502, 0.9349], ["O", 0.447, 0.5166, 0.2046], ["Y", 0.7975, 0.8469, 0.409], ["Er", 0.8082, 0.6843, 0.1189], ["O", 0.2472, 0.9694, 0.7203], ["O", 0.1892, 0.1553, 0.3107], ["O", 0.7298, 0.2744, 0.9496], ["O", 0.16, 0.7212, 0.7382], ["O", 0.6023, 0.8054, 0.3955], ["Y", 0.5594, 0.6643, 0.2614], ["O", 0.9251, 0.7508, 0.8038], ["Y", 0.3876, 0.2647, 0.6727], ["Y", 0.5936, 0.1651, 0.4406], ["Y", 0.3743, 0.1837, 0.2339], ["O", 0.0704, 0.4908, 0.7914], ["O", 0.3184, 0.4126, 0.7822], ["Er", 0.5608, 0.1366, 0.0019], ["O", 0.9858, 0.6329, 0.0666], ["O", 0.2745, 0.2369, 0.0753], ["O", 0.6872, 0.9974, 0.0159], ["O", 0.7364, 0.0671, 0.7578], ["Er", 0.1702, 0.2897, 0.4419], ["Er", 0.3327, 0.0114, 0.5369], ["Y", 0.5908, 0.3908, 0.2401], ["O", 0.5446, 0.2408, 0.1507], ["O", 0.4285, 0.7606, 0.1245], ["Er", 0.8815, 0.2916, 0.3749], ["O", 0.922, 0.956, 0.5157], ["O", 0.7045, 0.0266, 0.3225], ["Er", 0.4811, 0.5267, 0.7666], ["O", 0.4508, 0.8723, 0.6277], ["O", 0.2106, 0.534, 0.0118], ["O", 0.5127, 0.176, 0.8218], ["O", 0.2223, 0.4114, 0.2933], ["O", 0.2601, 0.1789, 0.5649], ["Y", 0.0106, 0.8126, 0.6395], ["Y", 0.6692, 0.4445, 0.5333], ["Y", 0.3888, 0.5817, 0.0388], ["O", 0.4449, 0.0305, 0.1265], ["O", 0.5122, 0.4637, 0.9454], ["O", 0.946, 0.0732, 0.0071], ["O", 0.4452, 0.047, 0.3705], ["Er", 0.3722, 0.4763, 0.3822], ["Y", 0.0509, 0.8214, 0.1371], ["Er", 0.2084, 0.5453, 0.6617], ["Y", 0.5056, 0.7154, 0.5345], ["O", 0.6736, 0.8435, 0.8019], ["O", 0.4979, 0.1145, 0.5978], ["O", 0.9787, 0.4379, 0.3162], ["O", 0.1795, 0.9119, 0.4598], ["O", 0.9743, 0.9793, 0.7531], ["O", 0.0011, 0.2002, 0.4931], ["O", 0.2743, 0.419, 0.5382], ["O", 0.8832, 0.8537, 0.0528], ["O", 0.5469, 0.3701, 0.6599], ["Er", 0.107, 0.1617, 0.1338], ["Er", 0.3317, 0.802, 0.7685], ["Er", 0.9229, 0.4235, 0.6992], ["Y", 0.0453, 0.0301, 0.3829], ["O", 0.6998, 0.3221, 0.371], ["O", 0.8955, 0.2547, 0.7552], ["O", 0.8621, 0.4539, 0.525], ["O", 0.3821, 0.6772, 0.3908], ["O", 0.713, 0.6566, 0.9423], ["O", 0.4434, 0.9268, 0.8969], ["Er", 0.0945, 0.4962, 0.1735], ["Er", 0.208, 0.7379, 0.4026], ["O", 0.1673, 0.9753, 0.1441], ["Er", 0.5542, 0.9951, 0.7422], ["Y", 0.0725, 0.6585, 0.8981], ["Y", 0.3255, 0.9047, 0.056], ["Y", 0.6807, 0.2535, 0.7562], ["O", 0.3708, 0.6397, 0.6551], ["O", 0.6905, 0.5288, 0.151], ["O", 0.4595, 0.3008, 0.3708], ["O", 0.8246, 0.6878, 0.3117]]}, "structure_after_r2scan": {"lattice_angstrom": [[11.521, 0.227, 0.275], [0.227, 11.466, 0.142], [0.275, 0.142, 11.383]], "sites_fractional": [["Er", 0.9594, 0.5938, 0.4182], ["Er", 0.8497, 0.0208, 0.1658], ["Er", 0.1236, 0.0238, 0.8584], ["Y", 0.9228, 0.2405, 0.9399], ["Y", 0.758, 0.6804, 0.737], ["O", 0.1667, 0.8617, 0.9771], ["O", 0.8616, 0.7198, 0.5573], ["Er", 0.5639, 0.783, 0.961], ["O", 0.5588, 0.5393, 0.3996], ["O", 0.1008, 0.6617, 0.5216], ["O", 0.0343, 0.3452, 0.0533], ["O", 0.9506, 0.9058, 0.2837], ["O", 0.938, 0.1564, 0.2646], ["Er", 0.5681, 0.9507, 0.2553], ["O", 0.1066, 0.6496, 0.2744], ["O", 0.439, 0.6748, 0.8754], ["O", 0.746, 0.2175, 0.5594], ["O", 0.6128, 0.6116, 0.6376], ["Y", 0.8868, 0.1009, 0.636], ["O", 0.6399, 0.8001, 0.1396], ["Y", 0.8217, 0.9235, 0.8828], ["O", 0.7758, 0.4801, 0.778], ["Er", 0.6925, 0.4728, 0.9616], ["O", 0.1002, 0.213, 0.8492], ["Y", 0.206, 0.3416, 0.9147], ["O", 0.4429, 0.5152, 0.1989], ["Y", 0.8018, 0.8433, 0.411], ["Er", 0.802, 0.6882, 0.1164], ["O", 0.2526, 0.9794, 0.7294], ["O", 0.1841, 0.1466, 0.3071], ["O", 0.7272, 0.2822, 0.9584], ["O", 0.1615, 0.7249, 0.7517], ["O", 0.6023, 0.8063, 0.3837], ["Y", 0.5388, 0.6729, 0.2507], ["O", 0.919, 0.7501, 0.8005], ["Y", 0.3812, 0.2918, 0.613], ["Y", 0.5972, 0.1671, 0.4402], ["Y", 0.367, 0.1855, 0.2363], ["O", 0.0641, 0.4922, 0.7808], ["O", 0.3167, 0.4158, 0.7607], ["Er", 0.5802, 0.1516, 0.0178], ["O", 0.9845, 0.6265, 0.0747], ["O", 0.2626, 0.2088, 0.0585], ["O", 0.7187, 0.028, 0.0322], ["O", 0.732, 0.0594, 0.7551], ["Er", 0.1564, 0.2941, 0.4278], ["Er", 0.3304, 0.0145, 0.5475], ["Y", 0.5942, 0.3991, 0.2424], ["O", 0.5409, 0.2412, 0.1776], ["O", 0.4181, 0.7459, 0.1075], ["Er", 0.8795, 0.2881, 0.3939], ["O", 0.9198, 0.9506, 0.521], ["O", 0.7143, 0.0247, 0.3228], ["Er", 0.4757, 0.5226, 0.7583], ["O", 0.4516, 0.8745, 0.6307], ["O", 0.2052, 0.5226, 0.0026], ["O", 0.5275, 0.1654, 0.8433], ["O", 0.2428, 0.3822, 0.2676], ["O", 0.2545, 0.1845, 0.5467], ["Y", 0.0197, 0.8145, 0.6345], ["Y", 0.6694, 0.4542, 0.5255], ["Y", 0.3803, 0.5705, 0.0316], ["O", 0.4516, 0.0332, 0.1259], ["O", 0.5167, 0.4592, 0.9372], ["O", 0.9886, 0.0845, 0.0321], ["O", 0.45, 0.0533, 0.3718], ["Er", 0.3601, 0.4818, 0.3716], ["Y", 0.0523, 0.8024, 0.1453], ["Er", 0.2051, 0.5581, 0.6543], ["Y", 0.4985, 0.7192, 0.5277], ["O", 0.6662, 0.8446, 0.8036], ["O", 0.4922, 0.1218, 0.6026], ["O", 0.0079, 0.4144, 0.3327], ["O", 0.1753, 0.9089, 0.4943], ["O", 0.9761, 0.9807, 0.7685], ["O", 0.0041, 0.1952, 0.5007], ["O", 0.247, 0.4286, 0.521], ["O", 0.8875, 0.8548, 0.0583], ["O", 0.5535, 0.3735, 0.6564], ["Er", 0.0941, 0.1888, 0.1455], ["Er", 0.3303, 0.8061, 0.7721], ["Er", 0.9276, 0.4138, 0.6915], ["Y", 0.0535, 0.0227, 0.3887], ["O", 0.7018, 0.3279, 0.3695], ["O", 0.879, 0.2528, 0.7571], ["O", 0.8648, 0.4545, 0.5212], ["O", 0.3747, 0.6838, 0.383], ["O", 0.7187, 0.6591, 0.9392], ["O", 0.4358, 0.9135, 0.8969], ["Er", 0.0963, 0.4888, 0.1709], ["Er", 0.2076, 0.7614, 0.3795], ["O", 0.1973, 0.8868, 0.2303], ["Er", 0.5452, 0.9993, 0.7515], ["Y", 0.0557, 0.6473, 0.8929], ["Y", 0.3224, 0.9104, 0.0733], ["Y", 0.6751, 0.2491, 0.7552], ["O", 0.3673, 0.6408, 0.65], ["O", 0.6896, 0.5331, 0.1447], ["O", 0.455, 0.3143, 0.4101], ["O", 0.8427, 0.688, 0.3049]]}, "run_times": ["r²SCAN and HSE06 on the channel's crystal in our DFT code (4 atoms): 11 s on 16 vCPUs (Intel Xeon).", "melt, quench and vibrations of the glass with PET-MAD, 6 runs (100 atoms): 722 to 1,623 s each on 4 vCPUs (Intel Xeon).", "r²SCAN relaxation of the glass in our DFT code, 6 runs (100 atoms): 269 to 690 s each on 16 vCPUs (Intel Xeon).", "levels of the glass in our DFT code, once with HSE06 and twice with dielectric-dependent PBE0, 6 runs (100 atoms): 216 to 736 s each on 16 vCPUs (AMD EPYC, Intel Xeon).", "melt and quench of the insulator on the channel with PET-MAD, 10 runs (282 atoms): 687 to 2,097 s each on 16 vCPUs (AMD EPYC, Intel Xeon).", "r²SCAN relaxation of the stack in our DFT code, 10 runs (372 atoms): 693 to 1,261 s each on 16 vCPUs (Intel Xeon)."]}